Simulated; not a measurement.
{"formula": "GdY2Pd3In3", "space_group": "Amm2", "property": "plasma frequency and Fermi velocity", "method": {"name": "r²SCAN", "program": "The DFT code and BoltzTraP2 26.3.1", "known_error": "In our tests on 28 metals, its plasma frequencies missed the measured ones by 13% in the median and were mostly too high, most of all in the magnets Fe and FeSn, at 1.7 and 2.6 times the measured."}, "notes": ["BoltzTraP2 interpolated the bands from 472 irreducible k-points. The sums over the Fermi surface are at 300 K, without spin–orbit coupling. The plasma frequency is Drude's, unscreened. All electrons are taken to have one mean free path λ, which isn't calculated. Correlations that make electrons heavier are left out.", "These are the figures of the magnetic order that is given, and can change much with that order.", "The remaining notes are on the crystal's structure and ground state.", "r²SCAN can choose the wrong magnetic order in a metal."], "caution": "The crystal's structure or ground state is in some doubt; see the notes after the results.", "structure": {"cell": {"a": 3.854, "b": 13.307, "c": 7.688}, "sites": [["Gd", "2a", 0, 0, 0], ["Y", "4d", 0, 0.204, 0.386], ["Pd", "2a", 0, 0, 0.5923], ["Pd", "4e", 0.5, 0.1665, 0.0907], ["In", "2b", 0.5, 0, 0.335], ["In", "4e", 0.5, 0.1298, 0.7186]], "relaxed_in": "r²SCAN", "starting_structure": "a calculated one from the Open Quantum Materials Database"}, "values": {"plasma_frequency_eV": 3.62, "rms_fermi_velocity_1e5_m_per_s": 4.03, "resistivity_times_mean_free_path_1e-16_ohm_m2": 17.7, "lowest_plasma_frequency_eV": 2.87, "highest_plasma_frequency_eV": 4.73, "resistivity_times_mean_free_path_along_best_axis_1e-16_ohm_m2": 10.9, "resistivity_times_mean_free_path_along_worst_axis_1e-16_ohm_m2": 26.4, "spin_polarisation_of_current_percent": 1}, "ground_state": {"method": "r²SCAN", "program": "dft", "energy_above_hull_meV_per_atom": 0, "magnetic_order": "ferromagnetic", "kind_of_order_is_decided_in_this_method": false}, "notes_on_the_results": {"notes": ["The plasma frequency is 4.73 eV along a, 2.93 along b and 2.87 along c, with a root mean square of 3.62.", "The resistivity times λ is 10.9 × 10⁻¹⁶ Ω m² along a, 25.3 along b and 26.4 along c, with a harmonic mean of 17.7.", "The mean plasma frequency is 2.57 eV for the majority spin and 2.54 eV for the minority spin, which add in squares. In these sums the two spins have 0.32 and 0.36 states per eV and atom, with root-mean-square velocities of 4.19 and 3.89 × 10⁵ m/s. With one relaxation time, the current's spin polarisation is 1%, in favour of the majority spin.", "The remaining notes are on the crystal's structure and ground state.", "The magnetic order is undecided, since the lowest states are too close to rank with confidence."]}, "run_times": {"this_property": ["r²SCAN single point with band energies, 5 runs (9 atoms, 588 k-points, spin-polarised): from 40 s (bands at 81 k-points) to 2.4 min (bands at 472 k-points) on 16 vCPUs (Intel Xeon), summing to 8.3 min.", "BoltzTraP2, band interpolation and Boltzmann transport, 3 runs (9 atoms, 12 bands): from 8 s (189 irreducible k-points) to 12 s (81 irreducible k-points) on 4 vCPUs (AMD EPYC), summing to 29 s.", "Together these used 2.2 vCPU-hours."]}}